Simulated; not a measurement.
{"formula": "C14H22N2Sn", "space_group": "Cmcm", "property": "effective masses", "method": {"name": "r²SCAN+rVV10 without spin–orbit coupling or phonons, as the bare bands' conductivity masses, averaged over each edge's carriers at 300 K", "program": "The DFT code and BoltzTraP2 26.3.1", "known_error": "We have no test on crystals of molecules, whose masses depend strongly on the functional, and whose real carriers often hop as small polarons."}, "notes": ["A carrier's mass is the harmonic mean over directions.", "The distance to the next band is the least at one k-point, among the states within 0.1 eV of the edge.", "Values are capped at 50 mₑ. A heavier mass is only rough, and the interpolation's noise can make it far too light.", "Coordinates of k are in the reciprocal axes of the conventional cell."], "caution": "The crystal's structure or ground state is in some doubt; see the notes after the results.", "structure": {"cell": {"a": 6.793, "b": 10.517, "c": 19.386}, "sites": [["N", "8f", 0, 0.1608, 0.1815], ["H", "8f", 0, 0.0782, 0.6228], ["H", "8f", 0, 0.2793, 0.6865], ["H", "8f", 0, 0.3406, 0.0368], ["H", "16h", 0.1306, 0.3672, 0.1143], ["H", "16h", 0.1809, 0.1443, 0.0164], ["H", "16h", 0.2051, 0.0243, 0.0791], ["H", "16h", 0.1837, 0.3266, 0.5928], ["Sn", "4c", 0, 0.3154, 0.25], ["C", "8f", 0, 0.0432, 0.2126], ["C", "8f", 0, 0.0748, 0.6785], ["C", "8f", 0, 0.1792, 0.106], ["C", "8f", 0, 0.1898, 0.7142], ["C", "8f", 0, 0.3223, 0.0922], ["C", "16h", 0.1864, 0.1259, 0.0718]], "relaxed_in": "r²SCAN+rVV10", "starting_structure": "a measured one from the Crystallography Open Database"}, "values": {"electron_mass_mₑ": 1.2, "electron_masses_by_direction_mₑ": {"along a": 0.46, "along b": 3.6, "along c": "over 50"}, "electron_density_of_states_mass_mₑ": 4.0, "effective_density_of_conduction_states_at_300_K_per_cm3": 2e+20, "conduction_bottom_at": "zone-boundary point k = (0.5, 0.5, 0)", "distance_to_the_next_conduction_band_eV": 0.0, "hole_mass_mₑ": 1.3, "hole_masses_by_direction_mₑ": {"along b": 0.73, "along a": 1.1, "along c": 22}, "hole_density_of_states_mass_mₑ": 1.8, "effective_density_of_valence_states_at_300_K_per_cm3": 6e+19, "valence_top_at": "Γ", "distance_to_the_next_valence_band_eV": 0.0}, "ground_state": {"method": "r²SCAN+rVV10", "program": "dft", "energy_above_hull_meV_per_atom": 113, "magnetic_order": "none"}, "notes_on_the_results": {"notes": ["Electrons, whose edge lies at the zone-boundary point k = (0.5, 0.5, 0): 0.46 mₑ along a, 3.56 along b and 130 along c, with a harmonic mean of 1.21. Their density-of-states mass, with all bands and valleys, is 3.96 mₑ. At the edge's own wavevector, the next band lies 0.01 eV higher. Among the states within 0.1 eV of the edge, that vertical distance falls to zero.", "The remaining notes are on the crystal's structure and ground state.", "In our tests on crystals of molecules, so narrow a gap in r²SCAN+rVV10 was typically 25 to 40% narrower than HSE06's, which may itself be too narrow."]}, "run_times": {"this_property": ["r²SCAN+rVV10 single point with band energies, 5 runs (78 atoms, 16 k-points): from 18 s (bands at 26 k-points) to 96 s (bands at 320 k-points) on 16 vCPUs, summing to 4.8 min.", "BoltzTraP2, band interpolation and Boltzmann transport (78 atoms, 4 bands, 364 irreducible k-points): 2 s on 4 vCPUs (AMD EPYC).", "Together these used 76 vCPU-minutes."]}}